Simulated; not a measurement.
{"film": "amorphous In–Ga–Zn oxide (In:Ga:Zn = 4:1:1)", "defect": "one added H", "method": "Plane-wave PAW DFT in VASP 6.6.1, with the potentials In_d, Ga_d_GW, Zn, O and H, at 450 eV, in a periodic amorphous cell of about 72 metal atoms, made self-consistent at the one k-point (¼, ¼, ¼). Each run begins with a rough one in PBEsol, which in a charged cell gives a BRMIX warning, as it starts from neutral atoms. Every run is a single point at a structure that r²SCAN relaxed in our DFT code, in a cell that a learned potential had quenched. A defect's structure is a minimum from a search about one site. It needn't be the lowest there, nor its charge the stable one. The cell has one defect for about 100 O, and a uniform background cancels any charge. Its O are matched to the perfect film's by the least movement, which also names any vacant site, and a distance from the defect is from the nearest of that site and its H. r²SCAN and LAK are meta-GGAs, and HSE06 is a screened hybrid. A shift is a core electron's binding energy, as XPS sees it, less its element's mean in the perfect cell. An initial-state shift has no hole, and is that of the depth of r²SCAN's 1s level, for the metals too. A shift with the hole comes from the cost in total energy of taking an electron from one atom's O 1s, In 3d, Ga 2p or Zn 2p shell and out of the cell, while the valence electrons relax, without spin, and the atoms and the other core electrons are held. That cost less the 1s level's depth is set against its mean over eight O, or two atoms of that metal, drawn at random from the perfect cell, and the difference is added to the initial-state shift. A defect's cell is aligned with the perfect one on the levels of the half of the atoms that lie furthest from the defect. The atoms described are any hydroxyl's O, the nearest metal to any H on metal and, where electrons are trapped, the nearby metal or pair of metals whose spheres gain most s electrons in r²SCAN. Beside an H, those must also match the metals that hold the electrons in our DFT code. If that leaves no O or no metal, the most changed one is added, which is that within 4 Å whose 1s level the defect moves most, up or down. In, Ga and Zn count as bonded to O within 2.65, 2.35 and 2.5 Å, and to H within 2.45, 2.2 and 2.25, and H to O within 1.3.", "film's_making": "The film is modelled by 7 cubic, periodic and stoichiometric cells of 174 atoms, with no surface and no hydrogen of their own. A learned potential cooled each from a melt, at 10 K/ps from 1,900 to 700 K, at no pressure. 1 more of this film's cells was dropped for beginning to crystallise. r²SCAN relaxed the cells to zero pressure, though a cube keeps a shear stress of about 1 GPa, and aged them: it put a vacancy (neutral, and +2) or a proton at each O, or a hydride beside each metal atom, relaxed, undid that and relaxed again, and kept any form that was over 0.04 eV lower with no O–O or metal–metal bond. A wider search can still find lower ones. A sputtered or ALD film isn't made so, and its structure may differ.", "known_errors": "An initial-state shift can have the wrong sign beside a defect: in our first 450 or so defects, r²SCAN's hole added 0.4 to 1.0 eV at a hydroxyl, and took 0.3 to 1.0 eV from a metal with trapped electrons, 0.2 ± 0.1 from a hydride's metal and 0.1 ± 0.2 from an O beside a vacancy. Beside a charged defect that was alone, with no free carriers, the shifts would be roughly 0.2 eV higher for each positive charge and lower for each negative one, which can be 100% of them, and that isn't added. The few drawn atoms leave the zero of the shifts with a hole unsure by about 0.04 eV, or 8% of a shift of 0.5 eV. In five defects' cells, a cutoff of 600 eV or four k-points moved r²SCAN's shifts by at most 0.01 eV, or 2% of their mean size. Between gases, such shifts were within about 5% of those of PySCF with all electrons, though each metal had only two or three gases. No larger cell was tried, and no second code has repeated a film.", "lab_check": "Against hydroxyls' measured O 1s shifts in eight crystalline hydroxides and oxyhydroxides, r²SCAN's were 14% (0.16 eV) off on average, mostly too small, which passes our bar of 25%. LAK's and HSE06's were 12% off. In amorphous InGaZnO₄, ZnGa₂O₄ and ZnAl₂O₄, seven separations of O 1s from a metal's line, less the same in that metal's own oxide, were 92% (0.23 eV) off in r²SCAN, which misses that bar, though the sources themselves scatter by 0.1 to 0.3 eV. The shifts of metal–metal bonds in GaSe and InSe had the right sign and were 33% too small, but are too few for a test. No shift at a vacancy or a hydride was checked.", "series": "XPS shifts: added H atoms in amorphous In–Ga–Zn oxide (In:Ga:Zn = 4:1:1)", "cell": {"name": "cell 2, site 167, from a search of the whole cell", "atoms_with_no_defect": "In48 Ga12 Zn12 O102", "side_Å": 13.23, "film's_density_g/cm³": 6.37}, "charge": "−1", "hydrogen_is": "a hydroxyl", "atoms_within_4_Å_of_the_defect_or_described_below,_by_their_numbers_in_this_cell,_xyz_in_Å": "H 174: 0.00 0.00 0.00; O 105: 0.16 -0.71 -0.64; O 117: -1.05 1.68 -1.15; Zn 60: 1.73 0.10 -1.70; In 29: -1.64 -0.12 -1.98; O 89: -2.10 0.39 1.59; O 170: 1.15 -1.49 1.90; In 21: -0.22 -2.68 0.43; In 42: -0.50 -0.59 2.85; O 164: 2.14 1.94 -1.04; In 4: -2.17 2.35 0.63; O 167: -2.90 -1.30 -0.83; O 79: 0.44 1.34 3.11; O 127: -1.40 -2.36 2.19; In 19: 0.37 2.60 -2.36; O 94: -0.72 -1.39 -3.33; O 97: 0.59 -3.44 -1.44; O 172: 3.28 1.29 1.55; Ga 56: -3.85 -0.25 0.41; Ga 48: 2.64 2.79 0.55; O 129: 1.42 1.08 -3.45; In 38: 3.28 -0.99 1.83; O 133: 2.57 -1.38 -2.64; In 20: 3.82 -2.13 -0.73", "about_this_form": ["Unlike most, this form came from a search of the whole cell, and its H lies within 3.5 Å of the site.", "Its H is bonded as at charge +1, and metals nearby trap the two further electrons. Except in Ga-rich films with no In, such forms nearly always lie over their site's form at +1 in HSE06, even with the Fermi level at the conduction edge.", "The film doesn't go back once this defect is undone, so its changes include a lasting rearrangement."], "atoms": [{"line": "O 1s of atom 105", "is": "a hydroxyl's O", "neighbours_(and_how_many_O_each_metal_has)": "Zn at 2.06 Å (4 O), In at 2.28 Å (6 O), In at 2.32 Å (5 O); H at 0.969 Å", "from_the_defect_Å": 0.97, "in_the_perfect_film": "Zn at 2.03 Å (4 O), In at 2.13 Å (5 O), In at 2.22 Å (5 O), In at 2.31 Å (5 O)", "moved_from_there_Å": 0.5, "initial-state_shift_in_r²SCAN_eV": 1.1, "of_which_the_change_from_the_perfect_film_eV": 0.99, "shift_with_the_hole_eV": {"r²SCAN": 1.69, "LAK": 1.81, "HSE06": 1.69}}, {"line": "In 3d of atom 20", "is": "a metal with a share of the trapped electrons", "neighbours": "O at 2.05, 2.09, 2.41 and 2.50 Å; nearest metal In at 2.86 Å", "from_the_defect_Å": 4.44, "in_the_perfect_film": "O at 1.99, 2.00, 2.01, 2.28 and 2.40 Å; nearest metal Zn at 3.15 Å", "moved_from_there_Å": 0.36, "s_electrons_gained_in_r²SCAN": 0.15, "initial-state_shift_in_r²SCAN_eV": 0.06, "of_which_the_change_from_the_perfect_film_eV": 0.34, "shift_with_the_hole_eV": {"r²SCAN": -0.51, "LAK": -0.55, "HSE06": -0.55}}, {"line": "In 3d of atom 38", "is": "a metal with a share of the trapped electrons", "neighbours": "O at 2.15, 2.18, 2.24, 2.27 and 2.30 Å; nearest metal In at 2.86 Å", "from_the_defect_Å": 3.89, "in_the_perfect_film": "O at 2.04, 2.13, 2.15, 2.16, 2.18 and 2.33 Å; nearest metal Zn at 2.89 Å", "moved_from_there_Å": 0.38, "s_electrons_gained_in_r²SCAN": 0.05, "initial-state_shift_in_r²SCAN_eV": 0.13, "of_which_the_change_from_the_perfect_film_eV": 0.65, "shift_with_the_hole_eV": {"r²SCAN": -0.31, "LAK": -0.36, "HSE06": -0.36}}], "other_atoms_within_4_Å": {"columns": "the atom (and its neighbours), its distance from the defect in Å, its initial-state shift in r²SCAN, and the change in that from the perfect film, in eV", "rows": ["O 117 (In3) 2.29 -0.30 0.17", "Zn 60 (4 O) 2.43 0.56 0.59", "In 29 (5 O) 2.57 -0.07 0.10", "O 89 (In2Ga2) 2.66 -0.13 -0.06", "O 170 (In4, was In2Zn) 2.67 -0.24 0.14", "In 21 (6 O, was 5 O) 2.72 0.12 0.26", "In 42 (6 O, was 5 O) 2.95 0.26 0.13", "O 164 (InGaZn2, was InGaZn) 3.07 0.42 0.39", "In 4 (6 O) 3.26 -0.31 0.07", "O 167 (In2Ga) 3.28 0.12 0.10", "O 79 (InGa2, was In2Ga2) 3.42 0.26 -0.17", "O 127 (In2Ga) 3.51 -0.14 0.19", "In 19 (6 O) 3.53 -0.23 -0.16", "O 94 (In2Ga) 3.68 -0.03 -0.08", "O 97 (In4) 3.77 -0.07 -0.26", "O 172 (InGa2Zn) 3.85 0.33 0.09", "Ga 56 (5 O) 3.88 -0.06 0.10", "Ga 48 (4 O) 3.88 0.52 0.16", "O 129 (In2Zn, was In3Zn) 3.88 -0.37 -0.09", "O 133 (In3Zn) 3.93 0.46 0.23"]}, "initial-state_shifts_in_r²SCAN_of_the_cell's_101_O_other_than_a_hydroxyl's": {"mean_change_from_the_perfect_film_of_the_12_within_4_Å_eV": 0.05, "greatest_eV": {"here": 0.96, "at_the_same_sites_in_the_perfect_film": 0.87}, "number_over_+0.8_eV": {"here": 3, "at_the_same_sites_in_the_perfect_film": 1}}, "rough_addition_to_the_shifts_beside_the_defect_if_it_were_alone,_with_no_background_or_free_carriers,_as_a_point_charge_in_the_film's_calculated_static_permittivity_eV": -0.19, "mean_seconds_for_one_hole_on_16_vCPUs,_with_the_last_two_starting_from_r²SCAN's_orbitals": {"the start in PBEsol": 233, "r²SCAN": 386, "LAK": 560, "HSE06": 2117}, "run_times": ["r²SCAN ground state, with core levels and field gradients, in VASP, 2 runs (174 to 175 atoms): 668 to 924 s each on 16 vCPUs (AMD EPYC).", "single points with a core hole in r²SCAN, then LAK, then HSE06, in VASP, 3 runs (175 atoms): 2,905 to 4,002 s each on 16 vCPUs (AMD EPYC, Intel Xeon).", "LAK ground state, with core levels and field gradients, in VASP (175 atoms): 1,199 s on 16 vCPUs (AMD EPYC).", "HSE06 ground state, with core levels and field gradients, in VASP (175 atoms): 3,142 s on 16 vCPUs (Intel Xeon)."]}